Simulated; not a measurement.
{"step": "BH3* → BH2* + H*", "covered_by": "Cl*, 6 in the cell, or 5.9 a nm²", "face": "Ru(0001)", "about": "Part of a network of reactions for the thermal atomic layer deposition of Ru on itself. The slab was cut from the crystal at rev-vdW-DF2's lattice (a = 2.711, c = 4.276 Å), and is 6.4 Å thick, with its lowest 50% of atoms held. In rev-vdW-DF2's tests of this slab with Cl, CO and an adatom, a finer k-mesh than the energies' moved an energy of adsorption by up to 0.01 eV (0.5%), a wider cell (where the site was the same) by 0.01 eV (0.6%), and more held layers by 0.07 eV (3.3%), where the percentages are of those energies' mean size.", "method": "Plane-wave PAW DFT in our DFT code. rev-vdW-DF2 made the structures and vibrations, from starts that learned potentials proposed, and r²SCAN+rVV10, optB88-vdW and RPBE are single points on those structures. optB88-vdW is close kin to rev-vdW-DF2, so their agreement shows little. RPBE has no dispersion, so it binds large fragments too weakly, to the slab and to each other. A star marks what is adsorbed. Energies are electronic, with no zero-point energy unless they say so. PET-MAD ran with D3 dispersion. The slab is Ru64, with its lowest 32 atoms held, in a cell of 1.02 nm² by 22.5 Å, with a dipole correction. Its k-mesh is 2×2 shifted for structures and 3×3 shifted for energies, which are extrapolated from a Gaussian smearing of 0.2 eV. Each energy had a search for lower electronic states. rev-vdW-DF2's also tested for a magnet, and the other methods have spin only where it found one. In a bond or a structure the slab's atoms are marked (s) and the layer's (l), and z is from the slab's highest atom under the layer alone. Atoms count as bonded within 1.22 times the sum of their covalent radii plus 0.1 Å, and hollows of different stacking aren't told apart. Wavenumbers are with the slab held still, so by the reduced mass the stretch of a bond to one of its atoms is too low, by up to about half where that atom is much the lighter. The layer is held still too, so the stretch of a heavy atom's bond to one of its light atoms can be several times too low. The layer's copies are spectators, and whatever the equation names is added to them. Every structure has that same count, which stay whole on the slab but are arranged anew, and its energy is taken against the layer alone, as its own search arranged it, which needn't be the lowest way. What is added can squeeze the spectators into the rest of a small cell, which can cost more than on a wide face at this coverage. Only a metal atom that is added, bare or in a complex, may bond to spectators, and not if one of its ligands is their like. Any other bond to one counts as another species, and so as another step. Whether such a layer would form, or last at a process's temperature, isn't tested here. Each reactant and product is at its lowest found, in a cell of its own with the whole layer.", "the_layer_alone_in_rev-vdW-DF2": {"copies_by_their_bonds": {"Cl to 3 Ru": 4, "Cl to 2 Ru": 2}}, "search": "The learned potential PET-MAD began 18 scans and 40 guesses with the bonds half made, tried tops in 80 further arrangements of the spectators, and refined the lowest. DFT tried 3 of its lowest paths, and a lower one may exist. Moves between sites, of the spectators too, are taken to be faster than the step.", "known_errors": ["Against 15 barriers of small molecules on Ru, Rh, Ir and NiAl, derived from measurements (three are those of functionals that match molecular beams, one of them RPBE), the mean absolute error was 0.41 eV (46% of the mean size) in rev-vdW-DF2, 0.50 (55%) in r²SCAN+rVV10, 0.35 (39%) in optB88-vdW and 0.16 (18%) in RPBE. On average rev-vdW-DF2 put the 7 from the gas 0.56 eV (77%) too low, the 5 splittings on the surface 0.29 eV (31%) too low and the 3 recombinations 0.28 eV (22%) too high. In rev-vdW-DF2, 29 differences between them of over 0.2 eV (0.87 on average) were 58% off, and 86% had the right sign. So rev-vdW-DF2 missed our pass mark (0.2 eV and 25%, with differences under 50% off and 85% right in sign). RPBE met it. Trends between faces are barely tested. No measured case had a halogen, a precursor or a large ligand, or was on Mo or a silicide.", "That check is of clean faces. Among spectators only two values were checked, water's binding among O on Ru and CO's barrier to burning among O on Rh (with 0.44 of a layer, against the measured 0.5), and the mean absolute error was 0.18 eV (20% of the mean size) in rev-vdW-DF2, 0.33 (37%) in r²SCAN+rVV10, 0.18 (21%) in optB88-vdW and 0.27 (30%) in RPBE. These are too few for a pass.", "A lower arrangement may exist. A fragment that is no step's reactant has seldom had such a start.", "Of 161 random states and tops on covered faces, a search twice as long from another seed found one lower by over 0.1 eV for 29 (18%), by 1.12 eV at most, and only a higher one for 25. It found one for 1 of the 2 that had none.", "In 14 random cases with no spin in the narrower cells, VASP's r²SCAN+rVV10 gave the saddles' heights over their two ends within 0.008 eV of this program's on average (1.0% of their mean size), and 0.04 eV at worst."], "outcome": "The top is a saddle that was converged on DFT's forces, with a negative curvature along its mode. DFT relaxations from its two sides gave the structures before and after it. Those could stop at 0.05 eV/Å, so either may be a shelf and no true minimum.", "top_above_the_reactants_eV": {"covered": {"rev-vdW-DF2": 0.22, "r²SCAN+rVV10": 0.23, "optB88-vdW": 0.23, "RPBE": 0.25, "range": "0.03 eV, 13% of their mean size (0.01 eV without RPBE)"}, "clean": {"rev-vdW-DF2": 0.31, "r²SCAN+rVV10": 0.28, "optB88-vdW": 0.32, "RPBE": 0.33}}, "top_above_the_free_molecule_eV": {"covered": {"rev-vdW-DF2": -2.0, "r²SCAN+rVV10": -2.17, "optB88-vdW": -1.83, "RPBE": -1.3, "range": "0.87 eV, 48% of their mean size (0.34 eV without RPBE)", "signs": "agree"}, "clean": {"rev-vdW-DF2": -2.7, "r²SCAN+rVV10": -3.06, "optB88-vdW": -2.44, "RPBE": -2.04}}, "top_above_the_products_eV": {"covered": {"rev-vdW-DF2": 0.48, "r²SCAN+rVV10": 0.56, "optB88-vdW": 0.45, "RPBE": 0.49, "range": "0.11 eV, 22% of their mean size (0.11 eV without RPBE)"}, "clean": {"rev-vdW-DF2": 0.23, "r²SCAN+rVV10": 0.23, "optB88-vdW": 0.21, "RPBE": 0.21}}, "reaction_energy_eV": {"covered": {"rev-vdW-DF2": -0.27, "r²SCAN+rVV10": -0.34, "optB88-vdW": -0.22, "RPBE": -0.24, "range": "0.12 eV, 45% of their mean size (0.12 eV without RPBE)", "signs": "agree"}, "clean": {"rev-vdW-DF2": 0.08, "r²SCAN+rVV10": 0.05, "optB88-vdW": 0.11, "RPBE": 0.12}}, "rise_of_the_top_from_the_clean_face_eV": {"rev-vdW-DF2": 0.7, "r²SCAN+rVV10": 0.89, "optB88-vdW": 0.61, "RPBE": 0.73, "range": "0.28 eV, 38% of their mean size (0.28 eV without RPBE)", "signs": "agree"}, "rates": {"about": "By transition-state theory, at kT/h over the highest in free energy of the top and the two sides, with no tunnelling, diffusion or count of equivalent paths. Where two fragments meet, a constant is per site, and is to be multiplied by both coverages. The adsorbate's atoms vibrate harmonically on a rigid slab, with imaginary modes and those under 50 cm⁻¹ raised to that, which understates the entropy of what is loosely bound. They leave out the layer's own vibrations and the entropy of its arrangements.", "°C": [200, 300, 400], "forward": {"rev-vdW-DF2_zero_point_change_to_the_top_eV": -0.1, "rev-vdW-DF2_prefactor_over_the_top_at_300_°C_per_s": "2.2e+13", "log10_rate_constant_per_s": {"rev-vdW-DF2": [12.0, 12.3, 12.5], "r²SCAN+rVV10": [11.9, 12.2, 12.5], "optB88-vdW": [11.9, 12.2, 12.5], "RPBE": [11.7, 12.0, 12.3], "range": [0.3, 0.3, 0.2], "range_without_RPBE": [0.1, 0.1, 0.0]}}, "backward": {"rev-vdW-DF2_zero_point_change_to_the_top_eV": -0.04, "rev-vdW-DF2_prefactor_over_the_top_at_300_°C_per_s": "2.1e+13", "log10_rate_constant_per_s": {"rev-vdW-DF2": [8.5, 9.4, 10.1], "r²SCAN+rVV10": [7.7, 8.7, 9.5], "optB88-vdW": [8.9, 9.7, 10.3], "RPBE": [8.5, 9.4, 10.0], "range": [1.2, 1.0, 0.8], "range_without_RPBE": [1.2, 1.0, 0.8]}}, "from_the_gas": {"about": "Of an ideal gas that is trapped at every collision, and then either leaves or takes this step, on 15 sites a nm². It assumes a free way to where the path begins, which may be a ready hole in the layer, so the real chance may be orders of magnitude lower.", "collisions_per_site_and_s_at_10_Pa": [22000.0, 20000.0, 18000.0], "log10_chance_per_collision_if_the_way_in_is_free": {"rev-vdW-DF2": [0.0, 0.0, 0.0], "r²SCAN+rVV10": [0.0, 0.0, 0.0], "optB88-vdW": [0.0, 0.0, 0.0], "RPBE": [0.0, 0.0, 0.0], "range": [0.0, 0.0, 0.0], "range_without_RPBE": [0.0, 0.0, 0.0]}}}, "in_rev-vdW-DF2": {"apart": {"BH3*": "B to 3 Ru; H to 1 Ru (×2)", "BH2*": "B to 3 Ru; H to 1 Ru", "H*": "H to 3 Ru"}, "along_the_path": {"before": {"eV_against_the_top_on_the_structures_mesh": -0.23, "parting_B1–H3_Å": 1.37, "bonded": "B to 3 Ru; H to 1 Ru (×2)"}, "top": {"eV_against_the_top_on_the_structures_mesh": 0.0, "parting_B1–H3_Å": 2.47, "bonded": "B to 3 Ru; H to 1 Ru (×2)"}, "after": {"eV_against_the_top_on_the_structures_mesh": -0.08, "parting_B1–H3_Å": 3.03, "bonded": "B to 3 Ru; H to 1 Ru; H to 3 Ru"}}, "at_the_top": {"bonds_to_the_slab_Å": {"B1–Ru(s)": [2.14, 2.16, 2.25], "H2–Ru(s)": [1.72], "H3–Ru(s)": [1.65]}, "own_bonds_Å": {"B1–H2": 1.38, "B1–H4": 1.2}, "bader_charge_e": -0.23, "bader_charges_e": {"B1": 0.79, "H2": -0.33, "H3": -0.14, "H4": -0.54}, "work_function_eV": {"the_layer_alone": 5.26, "with_it": 5.41}, "wavenumbers_cm-1": "216i 213 276 320 516 531 656 697 1319 1719 1815 2530", "to_the_nearest_spectators_Å": ["H2–Cl(l) 3.03", "H3–Cl(l) 3.05", "H2–Cl(l) 3.09"], "structure_Å": "B1 0.00 0.00 1.53; H2 -0.06 1.37 1.70; H3 2.11 -1.29 1.41; H4 -0.12 -0.36 2.67; Ru(s) -1.48 -0.84 0.06; Ru(s) 1.30 -0.84 0.04; Ru(s) -0.11 1.51 -0.01; Cl(l) 2.43 3.07 1.96; Cl(l) 4.06 -3.56 2.00; Cl(l) -2.81 2.75 2.01"}}, "doubts": ["The barrier to getting through the layer from the gas has no estimate here, and may be what limits this step."], "run_times": ["a search for a fragment's layers with the learned potential PET-MAD (77 atoms): 969 s on 16 vCPUs (AMD EPYC).", "anneals by molecular dynamics, and relaxations with a learned potential, and not DFT (70 atoms): 92 s on one shared H100.", "relaxations with a learned potential, and not DFT (70 atoms): 1 s on one shared H100.", "rev-vdW-DF2 relaxation of a slab in our DFT code, 4 runs (70 atoms): 33 to 39 s each on 16 vCPUs (AMD EPYC).", "rev-vdW-DF2 single point on a slab in our DFT code, with a search for lower electronic states, 3 runs (70 to 74 atoms): 41 to 376 s each on 16 vCPUs (AMD EPYC, Intel Xeon).", "a search for a fragment's poses with the learned potential PET-MAD (68 atoms): 91 s on 16 vCPUs (AMD EPYC).", "a search for a step's saddles with the learned potential PET-MAD, 2 runs (68 to 74 atoms): 437 to 1,097 s each on 16 vCPUs (Intel Xeon).", "a search for a fragment's poses among spectators with the learned potential PET-MAD (74 atoms): 238 s on 16 vCPUs (AMD EPYC).", "rev-vdW-DF2 search for a saddle and its ends in our DFT code, with the learned potential PET-MAD choosing the steps (74 atoms): 938 s on 16 vCPUs (AMD EPYC).", "r²SCAN+rVV10 single point on a slab in our DFT code, with a search for lower electronic states, 2 runs (70 to 74 atoms): 159 to 451 s each on 16 vCPUs (Intel Xeon).", "optB88-vdW single point on a slab in our DFT code, with a search for lower electronic states, 2 runs (70 to 74 atoms): 43 to 64 s each on 16 vCPUs (AMD EPYC).", "RPBE single point on a slab in our DFT code, with a search for lower electronic states, 2 runs (70 to 74 atoms): 26 to 49 s each on 16 vCPUs (AMD EPYC).", "rev-vdW-DF2 force constants of an adsorbate by finite differences in our DFT code (74 atoms): 269 s on 16 vCPUs (AMD EPYC)."]}